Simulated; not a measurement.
{"formula": "AgSn2(PO4)3", "space_group": "R-3c", "property": "vacancy", "of": {"defect": "P vacancy", "charge": 0}, "method": {"name": "r²SCAN supercell, relaxed in a fixed cell", "program": "dft", "known_error": "In 25 pure metals the vacancy's energy was 0.3 eV from the measured one on average and up to 1.1 eV off, and five vacancies other than O's in compounds with a gap were 0.2 to 1.1 eV too low; no alloy or metallic compound was checked, and of magnetic compounds only two oxides, whose O vacancies were 0.3 and 0.9 eV too high."}, "notes": ["It is in a supercell of 108 atoms that repeats every 9.0 Å.", "In the compound the chemical potential of P is at most its element's, and wherever it is lower, the vacancy costs less by as much.", "Only the neutral defect was calculated, though in a crystal with a gap a charged one may cost less.", "The values leave out spin–orbit coupling.", "The remaining notes are on the crystal's structure and ground state.", "r²SCAN puts Cu's and Ag's filled d levels too high, so such a compound's gap is typically 0.8 to 1.5 eV too narrow, and can close."], "structure": {"cell": {"a": 8.658, "c": 22.618}, "sites": [["Ag", "6b", 0, 0, 0], ["Sn", "12c", 0, 0, 0.147], ["P", "18e", 0.2915, 0, 0.25], ["O", "36f", 0.0232, 0.1899, 0.9114], ["O", "36f", 0.0275, 0.2089, 0.1942]], "relaxed_in": "r²SCAN", "starting_structure": "a calculated one from the Materials Cloud three-dimensional crystals database, as copied in the data set Massive Atomic Diversity"}, "values": {"formation_energy_with_its_atom_put_in_its_element_eV": 12.96, "the_same_with_no_atom_moved_eV": 16.53, "element_as": "black P (space group Cmce; measured enthalpies usually start from red P or else from white P, which lies higher)", "change_of_net_moment_muB": 1.0}, "ground_state": {"method": "r²SCAN", "program": "dft", "energy_above_hull_meV_per_atom": 0, "magnetic_order": "none"}, "notes_on_the_results": {"notes": ["Relaxing moves the nearest atoms: 4 O by between 0.55 Å inwards and 0.30 Å outwards. That counts only the distance from the site, and the whole move is up to 1.81 Å. The distances that shorten by 0.4 Å or more, to under 3.6 Å, are 1 Ag–O from 2.54 to 2.06 Å, 1 Ag–O from 4.24 to 2.20 Å, 2 O–O from 2.48 to 1.42 Å, 1 Ag–O from 3.55 to 2.35 Å, 1 Ag–Sn from 5.02 to 3.41 Å, 2 Ag–O from 3.55 to 2.54 Å and 14 more, which may include new bonds. Further out, 2 Ag move by 1.3 to 1.8 Å.", "The crystal's gap in r²SCAN is 3.06 eV, and the vacancy leaves 1.0 empty states in it, about 0.7 eV above the valence band. Further empty levels lie down to about 0.3 eV under the conduction band, and its filled levels lie up to about 0.1 eV above the valence band.", "The vacancy is set against the supercell relaxed without it, which lies 0.15 eV under the undistorted crystal. A learned potential (PET-OMat) finds the crystal itself ready to distort, as DFT does, so DFT started from the undistorted crystal. There was no general search for other minima, and one may be lower. Eight further starting structures for DFT had a new bond or two between the vacancy's anions, or one anion moved into the empty site. One of the first kind gave the lowest form. Its lead over the other forms may include the crystal's own gain. Also relaxed: the same site from a starting structure with bonded anions, 0.13 eV higher (its largest move is O's 1.85 Å, its shortest new contact is O–O at 1.38 Å and its highest filled level lies about 0.5 eV above the valence band); the same site from a starting structure with an anion in the empty site, 0.31 eV higher (its largest move is O's 1.48 Å, its shortest new contact is O–O at 1.40 Å and its highest filled level lies about 0.7 eV above the valence band); the same site from a starting structure with bonded anions, 0.36 eV higher (its largest move is O's 0.93 Å, its shortest new contact is O–O at 1.31 Å and its highest filled level lies about 0.6 eV above the valence band); the same site from the undistorted crystal, 0.42 eV higher; the same site from a starting structure with bonded anions, 0.55 eV higher; the same site from a starting structure with an anion in the empty site, 0.62 eV higher; the same site from a starting structure with bonded anions, 1.04 eV higher; the same site from a starting structure with bonded anions, 1.89 eV higher."]}, "run_times": {"this_property": ["The learned potential PET-OMat, relaxations of a supercell with a vacancy (107 atoms, 1 defect position): 3.0 min on 16 vCPUs (AMD EPYC).", "r²SCAN relaxation in a fixed cell, 19 runs (6 k-points): from 52 s (107 atoms, 12 steps) to 4.5 min (107 atoms, 21 steps) on 16 vCPUs, summing to 34 min.", "r²SCAN single point, 22 runs: from 25 s to 4.4 min (both of those: 107 atoms, 6 k-points, spin-polarised) on 16 vCPUs, summing to 29 min.", "r²SCAN single point, 2 runs (36 atoms): 21 s (18 k-points) and 35 s (36 k-points) on 4 vCPUs (Intel Xeon).", "Together these used 18 vCPU-hours.", "Its runs, timed or not, include those on the perfect crystal, but not any shared ones behind its element's energy."]}}